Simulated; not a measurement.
{"property": "how strain changes a point defect's energies", "host": "fcc Ir", "formula": "Ir", "defect": "Li on a site of Ir", "symbol": "Li_Ir", "method": "Plane-wave PAW DFT, in a supercell of 108 sites with 6×6×6 k-points, Methfessel–Paxton smearing of 0.2 eV and the defect's own symmetry, at 0 K and without vibrations, dispersion or spin–orbit coupling. It started on that site and was rattled and relaxed, and no other site was searched. PBEsol relaxed the atoms to 0.005 eV/Å without strain, and to 0.01 at each strain of the series. r²SCAN and RPBE each moved the atoms again, without strain. Each method has its own lattice and elastic constants, and its cutoff's middle is 390 eV in PBEsol, 570 eV in r²SCAN and 390 eV in RPBE. Each relaxed cell was searched for lower electronic states of that symmetry. A strained one starts from the unstrained structure and magnetic order, so another form may come lower under strain. Dipoles come from the stress less the perfect supercell's, averaged over the defect's own symmetry.", "known_error": "On about 4×4×4 k-points the main method (PBEsol, or RPBE in Fe, Co and Ni) missed 63 measured volumes of solutes and vacancies in elemental metals by just over 25% of their mean size on average, with every clear sign right, which narrowly fails a mark that was set beforehand. It was worst in iron and for both vacancies that were checked, whose contractions came out about twice the measured ones. No compound was checked. The series' departures from straight lines depend on the k-mesh, and are unsure.", "definitions": "Strain and stress are positive in tension. The conventional cell's a lies along x and its b in the plane of x and y, and tensors are listed as xx, yy, zz, yz, xz and xy. The elastic dipole is minus the formation energy's slope in the strain, with the atoms' chemical potentials fixed. The relaxation volume is that energy's slope in the pressure, where 1 Å³ is 6.24 meV/GPa. It's the crystal's change of volume at a fixed number of sites. An atom's listed neighbours are only its nearest, and may leave out bonds that are over about a tenth longer. Under biaxial strain the crystal is a film on the named plane with a free face, and under uniaxial stress a bar along the named direction with free sides, both by linear elasticity.", "notes": [], "host_crystal": {"space_group": "Fm-3m", "a_b_c_Å": {"PBEsol": [3.83, 3.83, 3.83], "r²SCAN": [3.845, 3.845, 3.845], "RPBE": [3.886, 3.886, 3.886]}, "volume_per_atom_Å3": {"PBEsol": 14.05, "r²SCAN": 14.21, "RPBE": 14.67}, "bulk_modulus_GPa": {"PBEsol": 387, "r²SCAN": 378, "RPBE": 332}, "elastic_constants_in_PBEsol_GPa": {"C11": 649, "C12": 257, "C44": 286}}, "structure_in_PBEsol": {"point_group_within_0.04_Å": "m-3m", "in_words": "One Li has 12 Ir at 2.69 Å, and lies on a site of Ir, which in the perfect crystal has 12 neighbours at a mean 2.71 Å.", "nearest_atoms_Å": ["Li 0.00 0.00 0.00", "Ir 1.91 1.91 0.00", "Ir 1.91 0.00 1.91", "Ir 1.91 0.00 -1.91", "Ir -1.91 1.91 0.00", "Ir -1.91 -1.91 0.00", "Ir 0.00 -1.91 -1.91", "Ir -1.91 0.00 1.91", "Ir 0.00 1.91 1.91", "Ir 0.00 -1.91 1.91", "Ir 1.91 -1.91 0.00", "Ir -1.91 0.00 -1.91", "Ir 0.00 1.91 -1.91"]}, "Bader_charges_and_volumes_in_PBEsol": "Li +0.83 e and 2.8 Å³", "elastic_dipole_eV": {"PBEsol": [-6.3, -6.3, -6.3, 0.0, 0.0, 0.0], "r²SCAN": [-6.2, -6.2, -6.2, 0.0, 0.0, 0.0], "RPBE": [-5.3, -5.3, -5.3, 0.0, 0.0, 0.0]}, "relaxation_volume_Å3": {"PBEsol": -2.6, "r²SCAN": -2.6, "RPBE": -2.5}, "slopes_of_the_formation_energy": {"meV_per_%_of_biaxial_strain": {"(1 1 1)": {"PBEsol": 94, "r²SCAN": 92, "RPBE": 79}}, "meV_per_%_of_strain_under_uniaxial_stress": {"[1 0 0]": {"PBEsol": 27, "r²SCAN": 27, "RPBE": 23}}}, "agreement_of_the_methods": "Each of the defect's volumes and slopes has 3 methods. Of the 3 that aren't close to zero, they agree on every sign, and their range is a median 14% of the largest size.", "series_in_PBEsol": {"hydrostatic_pressure": {"volume_change_%": [-1.5, 0.0, 1.5], "pressure_GPa": [6.04, 0.0, -5.57], "defect": {"change_in_formation_energy_meV": [-103, 0, 86], "mean_distance_from_Li_to_its_12_nearest_Ir_Å": [2.677, 2.694, 2.712]}}, "biaxial_strain_on_(1 1 1)": {"strain_%": [-2.0, -1.0, 0.0, 1.0, 2.0], "stress_GPa": [-19.63, -9.21, 0.0, 8.11, 15.22], "volume_change_per_unit_strain": 1.49, "defect": {"change_in_formation_energy_meV": [-258, -111, 0, 78, 126], "mean_distance_from_Li_to_its_12_nearest_Ir_Å": [2.661, 2.678, 2.694, 2.712, 2.73]}}, "uniaxial_stress_along_[1 0 0]": {"strain_%": [-1.0, 0.0, 1.0], "stress_GPa": [-5.1, 0.0, 4.96], "volume_change_per_unit_strain": 0.43, "defect": {"change_in_formation_energy_meV": [-33, 0, 22], "mean_distance_from_Li_to_its_12_nearest_Ir_Å": [2.689, 2.694, 2.699]}}}, "run_times": ["PBEsol relaxation, in the DFT code (108 atoms): 61 s on 32 vCPUs (Intel Xeon).", "PBEsol relaxation and search for lower states of the perfect supercell, in the DFT code (108 atoms): 84 s on 32 vCPUs (AMD EPYC).", "PBEsol relaxation and search for lower states, in the DFT code (108 atoms): 313 s on 32 vCPUs (Intel Xeon).", "PBEsol relaxations and searches for lower states under strain of the perfect supercell, in the DFT code, 3 runs (108 atoms): 140 to 717 s each on 32 vCPUs (AMD EPYC).", "PBEsol relaxations and searches for lower states under strain, in the DFT code, 3 runs (108 atoms): 456 to 1,325 s each on 32 vCPUs (AMD EPYC, Intel Xeon).", "r²SCAN relaxation and search for lower states of the perfect supercell, in the DFT code (108 atoms): 157 s on 32 vCPUs (AMD EPYC).", "r²SCAN relaxation and search for lower states, in the DFT code (108 atoms): 618 s on 32 vCPUs (AMD EPYC).", "RPBE relaxation and search for lower states of the perfect supercell, in the DFT code (108 atoms): 80 s on 32 vCPUs (AMD EPYC).", "RPBE relaxation and search for lower states, in the DFT code (108 atoms): 416 s on 32 vCPUs (Intel Xeon)."]}